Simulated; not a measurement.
{"formula": "MgNiO2", "space_group": "R-3m", "property": "orbital make-up of the electronic states", "method": {"name": "r²SCAN+U (U = 2.4 eV on Ni), with Löwdin's projections of the states", "program": "our DFT code", "known_error": "In our tests on eleven compounds of Cr to Ni, VASP's U, which acts on other orbitals than our DFT code's, gave the d states 1 to 9 points more of the valence edge, in one made the lowest empty state another band's, and moved the d states' centre up by up to 0.4 eV and the anion's p down by up to 0.6 in the five where those were compared, while another choice of orbitals often changes a share by 10 to 60% of itself."}, "notes": ["Our DFT code projects the states on free atoms' orbitals, made orthogonal by Löwdin's method, and our own script averages over energy, so counts and shares are approximate.", "A shell's centre is the mean energy of the middle 80% of its filled states, over all its element's atoms, and its marks are the means around their 10% and 90% points. Its count includes its share of the bonds, so a formally empty shell has one too.", "What a shell has below the lowest energy that is counted, as in the 2s bands of N, O and F, is left out, so its count can be short.", "Energies are from the valence-band top, and states are counted down to −12 eV. A shell may have gaps between its marks, so its centre is a mean and needn't be a level. Weight in a distant band can pull a mark far out, and the centre too.", "The U lowers the filled states of the shell that it acts on and raises the empty ones, so these figures depend on its size.", "The shares of the highest filled and the lowest empty state are means over any states that are degenerate with them. Those within 0.3 eV can differ, since a flatter band nearby can outweigh that state.", "The rest of the states lies in shells that aren't named, such as most elements' outer s, or in no orbital, as between the atoms. Most metals' empty p shells aren't projected on, so their neighbours' counts and shares take in part of that weight.", "The remaining notes are on the crystal's structure and ground state.", "In our tests on oxides of divalent Mn or Ni, the gap in r²SCAN with a U was mostly too narrow, by up to 1.8 eV.", "r²SCAN+U can choose the wrong magnetic order, or give one to a crystal that really has none."], "values": {"filled_shells": {"Ni 3d": {"electrons_per_atom": 8.2, "centre_eV": -2.58, "lower_mark_eV": -5.2, "upper_mark_eV": -0.8}, "O 2p": {"electrons_per_atom": 5.4, "centre_eV": -2.8, "lower_mark_eV": -5.3, "upper_mark_eV": -0.6}}, "shares_within_0.3_eV_of_the_valence_band_top_percent": {"O 2p": 73, "Ni 3d": 25, "the rest": 2}, "shares_within_0.3_eV_of_the_conduction_band_bottom_percent": {"Ni 3d": 84, "O 2p": 12, "the rest": 5}, "shares_of_the_highest_filled_state_percent": {"O 2p": 77, "Ni 3d": 22, "the rest": 1}, "shares_of_the_lowest_empty_state_percent": {"Ni 3d": 81, "O 2p": 8, "the rest": 11}}, "structure": {"cell": {"a": 2.976, "c": 14.412}, "sites": [["Mg", "3a", 0, 0, 0], ["Ni", "3b", 0, 0, 0.5], ["O", "6c", 0, 0, 0.251]], "relaxed_in": "r²SCAN+U (U = 2.4 eV on Ni)", "starting_structure": "a calculated one from the Open Quantum Materials Database"}, "ground_state": {"method": "r²SCAN+U", "program": "our DFT code", "energy_above_hull_meV_per_atom": 10, "magnetic_order": "antiferromagnetic"}, "run_times": {"this_property": ["Our DFT code, r²SCAN+U single point with density of states (8 atoms, 10×10×10 k-mesh, 22×22×22 k-mesh for the density of states, spin-polarised): 27 s on 16 vCPUs (AMD EPYC)."]}}